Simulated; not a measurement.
{"formula": "CdIn4Sb4Se", "space_group": "R3m", "property": "surface energy and work function", "of": {"face": "(0 0 0 1)", "terminations": ["Cd, with Se at 0.84 Å beneath it as cut", "Sb, with In at 0.95 Å, Sb at 3.78 Å, In at 4.73 Å, Sb at 7.57 Å, In at 8.52 Å and Sb at 11.35 Å beneath it as cut"]}, "method": {"name": "r²SCAN+rVV10 on a slab", "program": "dft", "known_error": "In our r²SCAN tests, work functions were 0.2 eV too low on average and up to 0.7 (37 faces of 16 crystals), and five elements' mean surface energies within 21% of measurement; compounds' are untested."}, "notes": ["The surface stress is rough: in our test on one face of a metal, it went from 0.8 to 1.9 N/m with the mesh and the thickness.", "The cut breaks 5.5 Cd–Sb (2.77 Å) bonds per nm², for the two new faces together.", "The slab's two sides differ, so its energy and stress are their means, and any pair of numbers is in the order of the terminations.", "The slab is bare and stoichiometric. A learned potential (PET-OMat) chose its cut and starting positions, from which r²SCAN+rVV10 relaxed it, with its middle held. A reconstruction may have been missed, and no other thickness was tried.", "The values leave out spin–orbit coupling."], "caution": "The crystal's structure or ground state is in some doubt; see the notes after the results.", "structure": {"cell": {"a": 4.57, "c": 55.59}, "sites": [["Cd", "3a", 0, 0, 0], ["In", "3a", 0, 0, 0.1983], ["In", "3a", 0, 0, 0.3957], ["In", "3a", 0, 0, 0.5997], ["In", "3a", 0, 0, 0.7968], ["Sb", "3a", 0, 0, 0.1473], ["Sb", "3a", 0, 0, 0.5487], ["Sb", "3a", 0, 0, 0.7458], ["Sb", "3a", 0, 0, 0.9501], ["Se", "3a", 0, 0, 0.3484]], "relaxed_in": "r²SCAN+rVV10", "starting_structure": "a calculated one, made by putting other elements into a structure from the Materials Project or the Crystallography Open Database and relaxing it with the learned potential PET-OMat", "slab": {"atoms": 10, "thickness_A": 18.5, "surface_cell": {"a": 4.57, "b": 4.57, "gamma": 120.0}}}, "values": {"mean_surface_energy_J_per_m2": 0.9, "work_function_eV": [3.13, 5.68], "mean_tensile_surface_stress_averaged_over_directions_N_per_m": -0.6, "outer_atoms_move_out_from_slab_middle_A": [{"Cd": -0.92}, {"Sb": 0.14}]}, "ground_state": {"method": "r²SCAN+rVV10", "program": "dft", "energy_above_hull_meV_per_atom": 18, "magnetic_order": "none"}, "notes_on_the_results": {"notes": ["Another cut of this face gives 0.96 J/m², as the mean of its two sides.", "The remaining notes are on the crystal's structure and ground state.", "In r²SCAN+rVV10, a gap as narrow as this crystal's is often half the real one, or less."]}, "run_times": {"this_property": ["The learned potential PET-OMat, first guess at the structure, which DFT may not use (10 atoms): 11 s on 4 vCPUs (AMD EPYC).", "The learned potential PET-OMat, screening and relaxations of candidate slabs, 3 runs (at most 112 atoms): from 24 s (1 face) to 6.3 min (14 faces) on 16 vCPUs (Intel Xeon), summing to 8.8 min.", "r²SCAN+rVV10 relaxation in a fixed cell, 6 runs (cell with vacuum): from 19 s (10 atoms, 64 k-points, 5 steps) to 6.8 min (60 atoms, 8 k-points, 8 steps) on 16 vCPUs (AMD EPYC), summing to 20 min.", "r²SCAN+rVV10 single point (50 atoms, 21 k-points, cell with vacuum): 7 s on one H100 GPU.", "r²SCAN+rVV10 single point, 3 runs (10 atoms): from 27 s (144 k-points, cell with vacuum) to 3.2 min (609 k-points) on 4 vCPUs (AMD EPYC), summing to 4.4 min.", "r²SCAN+rVV10 single point, 5 runs: from 35 s (10 atoms, 576 k-points) to 3.7 min (60 atoms, 18 k-points, cell with vacuum) on 16 vCPUs (AMD EPYC), summing to 13 min.", "r²SCAN+rVV10 single point with band energies, 4 runs (cell with vacuum): from 4.9 min to 5.7 min (both of those: 60 atoms, 18 k-points, bands at 10 k-points) on 16 vCPUs, summing to 21 min.", "Together these used 17 vCPU-hours and 7 s of an H100.", "These runs were for 6 cuts of its faces together."]}}